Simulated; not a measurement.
{"formula": "Mn4GeSe8", "space_group": "R-3m", "property": "Bader charges", "method": {"name": "r²SCAN, with Bader's analysis of the density", "program": "our DFT code", "known_error": "In our tests on over 100 crystals, our DFT code's and VASP's mean charges of an element differed by 0.01 e in the median, and by about 0.3 e at most, in perchlorates, where our DFT code's match a calculation with all the electrons."}, "notes": ["Sites are numbered by element in the order of the structure's list, and are given only where an element's atoms differ by 0.05 e or more.", "A Bader charge is not an oxidation state: in a salt it's usually smaller, and in an alloy it also counts how the atoms share the space.", "Our own script averages the atoms' charges, and gives any maximum of the density on a bond between two like atoms of a non-metal or metalloid to those atoms.", "Electrons between the atoms, as in an electride, count as an atom's unless the density has a maximum there.", "The remaining notes are on the crystal's structure and ground state.", "Without a U, r²SCAN can turn an insulating sulfide or selenide with moments into a metal, as r²SCAN did GaV₄S₈ in our tests, though most such metals had no gap in HSE06 either.", "r²SCAN can give a metal moments that are too large, or that the real one lacks, and can choose the wrong order."], "caution": "The crystal's structure or ground state is in some doubt; see the notes after the results.", "values": {"mean_charges_e": {"Mn": 1.17, "Ge": 0.84, "Se": -0.69}, "charges_of_unlike_sites_e": {"Se1": -0.63, "Se2": -0.71}, "mean_basin_volumes_Å3": {"Mn": 10.8, "Ge": 16.1, "Se": 29.0}}, "structure": {"cell": {"a": 7.327, "c": 18.818}, "sites": [["Mn", "3a", 0, 0, 0], ["Mn", "9e", 0.5, 0, 0], ["Ge", "3b", 0, 0, 0.5], ["Se", "6c", 0, 0, 0.2605], ["Se", "18h", 0.1634, 0.8366, 0.5906]], "relaxed_in": "r²SCAN", "starting_structure": "a calculated one from the Alexandria database"}, "ground_state": {"method": "r²SCAN", "program": "our DFT code", "energy_above_hull_meV_per_atom": 57, "magnetic_order": "ferromagnetic"}, "notes_on_the_results": {"notes": ["The remaining notes are on the crystal's structure and ground state.", "Another structure of this formula, one built by analogy with a form of GeV₄Se₈, in space group F-43m, lies 7 meV per atom below the crystal.", "The Mn ions lie on a symmetry axis and, by a rough count from the net moment, may have their d level partly filled, and no run started from a Jahn–Teller distortion that alternates from ion to ion. So r²SCAN could have missed a gap that needs such a distortion, or an order of the orbitals or charges."]}, "run_times": {"this_property": ["Our DFT code, r²SCAN single point with Bader charges (13 atoms, 7×7×7 k-mesh, spin-polarised): 34 s on 16 vCPUs (AMD EPYC)."]}}